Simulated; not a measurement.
{"material": "amorphous Al₀.₈Hf₀.₂O₁.₆ on 4H-SiC", "family": "amorphous insulators on GaN and silicon carbide", "design": {"channel": "4H-SiC", "host": "Al", "guest": "Hf", "share": 0.2, "nitrogen": 0}, "what": "one periodic stack of amorphous Al₀.₈Hf₀.₂O₁.₆ and 4H-SiC(0001), with two interfaces", "formula": "Al32Hf8C120H24O76Si120", "method": "Quenched from the melt with the learned potential PET-MAD, and partly relaxed in r²SCAN with the channel's inner planes held. The barriers use this stack's line-up, HSE06 edges for the channel, and dielectric-dependent PBE0 edges for the vibrating glass. The channel is two mirrored halves, whose backs are capped with hydrogen and face each other across a gap.", "check_against_measurements": {"summary": "Barriers for holes were compared with 18 photoemission values from three groups, mostly of simple oxides on GaN. A change of insulator within one group's values was 0.63 eV off, against 1.03 eV for predicting no change, but among the metal oxides alone it was hardly better than predicting no change. Barriers for electrons failed the same check (1.6 eV off, no better than no change), and oxynitrides, the interface's own dipole and the other properties are unchecked.", "properties": {"barrier for holes": {"bar": "missed, with an error in a change of 0.63 eV, where 0.5 was allowed and predicting no change gives 1.03", "least_change_taken_as_resolved": "0.65 eV"}}, "failed": {"barrier for electrons": "an error in a change of 1.63 eV, against a bar of 0.50 and 1.60 for predicting no change"}}, "known_limit": "Against 12 measured cases on GaN and SiC, ten of this method's conduction edges were within about 0.8 eV, as often high as low. MgO's was about 3 eV too low, and that of an oxide of Al and Ti 1.5 eV too high. So a change in the barrier for electrons between insulators was no better than predicting none.", "caveats": ["By our own rule, a cell is partly crystallised if its cations' strongest Bragg peak is over half a perfect crystal's. Glassy ones have 0.15 to 0.4 of it, and some lie between.", "The hybrid's gaps of these glasses can miss those of real films by about 2 eV either way. Silica's is 9.9 eV against a measured 8.9 (Afanas'ev and Stesmans, 2000), and MgO's barriers on GaN are 2.3 eV for holes and 0.1 for electrons, against a measured 1.2 and 2.8 (Supardan and colleagues, 2019)."], "against_photoemission": "This very pair wasn't compared. In the check's Al₂O₃ on 4H-SiC, the insulator's conduction edge over the channel's valence edge is 0.82 eV below one group's measured value, and the barrier for holes is 0.71 eV above one group's measured value. This design may miss by another amount.", "quench_ps": 13.8, "partly_crystallised": false, "strongest_bragg_peak_of_the_cations": 0.248, "barriers_ev": {"electrons": 1.107, "holes": 2.833}, "r2scan_gap_at_one_k_point_ev": 3.107, "largest_force_left_ev_angstrom": 0.114, "structure_from_learned_potential": {"lattice_angstrom": [[9.228, 5.328, 0.0], [-9.228, 5.328, 0.0], [0.0, 0.0, 42.824]], "sites_fractional": [["Si", 0.9989, 0.4977, 0.6404], ["Si", 0.1599, 0.8286, 0.6403], ["Si", 0.9984, 0.9966, 0.6392], ["Si", 0.1615, 0.326, 0.6403], ["Si", 0.3269, 0.6675, 0.6427], ["Si", 0.3298, 0.1674, 0.6409], ["Si", 0.5019, 0.5053, 0.6413], ["Si", 0.667, 0.8318, 0.6381], ["Si", 0.4977, 0.997, 0.6404], ["Si", 0.6649, 0.3321, 0.6412], ["Si", 0.8323, 0.6663, 0.639], ["Si", 0.8283, 0.1606, 0.639], ["C", 0.1626, 0.6646, 0.6253], ["C", 0.3307, 0.9981, 0.6271], ["C", 0.1642, 0.1643, 0.6247], ["C", 0.3292, 0.4985, 0.6279], ["C", 0.497, 0.8306, 0.6258], ["C", 0.4987, 0.3342, 0.6267], ["C", 0.6668, 0.6663, 0.6242], ["C", 0.8333, 0.9991, 0.6244], ["C", 0.6636, 0.1645, 0.6257], ["C", 0.8323, 0.4982, 0.6261], ["C", 0.998, 0.8317, 0.6245], ["C", 0.9965, 0.3297, 0.6258], ["Si", 0.166, 0.6663, 0.5814], ["Si", 0.3329, 0.9996, 0.5818], ["Si", 0.1664, 0.1666, 0.581], ["Si", 0.3325, 0.4999, 0.5823], ["Si", 0.4988, 0.8325, 0.5815], ["Si", 0.4998, 0.3337, 0.5819], ["Si", 0.6666, 0.6664, 0.5807], ["Si", 0.8336, 0.0001, 0.5806], ["Si", 0.6659, 0.1663, 0.5813], ["Si", 0.8332, 0.4996, 0.5815], ["Si", 0.9997, 0.833, 0.5808], ["Si", 0.9995, 0.3328, 0.5812], ["C", 0.1667, 0.5, 0.5666], ["C", 0.3333, 0.8333, 0.5666], ["C", 0.1667, 1.0, 0.5666], ["C", 0.3333, 0.3333, 0.5666], ["C", 0.5, 0.6667, 0.5666], ["C", 0.5, 0.1667, 0.5666], ["C", 0.6667, 0.5, 0.5666], ["C", 0.8333, 0.8333, 0.5666], ["C", 0.6667, 1.0, 0.5666], ["C", 0.8333, 0.3333, 0.5666], ["C", 0.0, 0.6667, 0.5666], ["C", 0.0, 0.1667, 0.5666], ["Si", 0.1667, 0.5, 0.5223], ["Si", 0.3333, 0.8333, 0.5223], ["Si", 0.1667, 1.0, 0.5223], ["Si", 0.3333, 0.3333, 0.5223], ["Si", 0.5, 0.6667, 0.5223], ["Si", 0.5, 0.1667, 0.5223], ["Si", 0.6667, 0.5, 0.5223], ["Si", 0.8333, 0.8333, 0.5223], ["Si", 0.6667, 1.0, 0.5223], ["Si", 0.8333, 0.3333, 0.5223], ["Si", 0.0, 0.6667, 0.5223], ["Si", 0.0, 0.1667, 0.5223], ["C", 0.1667, 0.6667, 0.5076], ["C", 0.3333, 0.0, 0.5076], ["C", 0.1667, 0.1667, 0.5076], ["C", 0.3333, 0.5, 0.5076], ["C", 0.5, 0.8333, 0.5076], ["C", 0.5, 0.3333, 0.5076], ["C", 0.6667, 0.6667, 0.5076], ["C", 0.8333, 0.0, 0.5076], ["C", 0.6667, 0.1667, 0.5076], ["C", 0.8333, 0.5, 0.5076], ["C", 0.0, 0.8333, 0.5076], ["C", 0.0, 0.3333, 0.5076], ["Si", 0.1667, 0.6667, 0.4635], ["Si", 0.3333, 0.0, 0.4635], ["Si", 0.1667, 0.1667, 0.4635], ["Si", 0.3333, 0.5, 0.4635], ["Si", 0.5, 0.8333, 0.4635], ["Si", 0.5, 0.3333, 0.4635], ["Si", 0.6667, 0.6667, 0.4635], ["Si", 0.8333, 0.0, 0.4635], ["Si", 0.6667, 0.1667, 0.4635], ["Si", 0.8333, 0.5, 0.4635], ["Si", 0.0, 0.8333, 0.4635], ["Si", 0.0, 0.3333, 0.4635], ["C", 1.0, 0.5, 0.449], ["C", 0.1667, 0.8333, 0.449], ["C", 0.0, 0.0, 0.449], ["C", 0.1667, 0.3333, 0.449], ["C", 0.3333, 0.6667, 0.449], ["C", 0.3333, 0.1667, 0.449], ["C", 0.5, 0.5, 0.449], ["C", 0.6667, 0.8333, 0.449], ["C", 0.5, 1.0, 0.449], ["C", 0.6667, 0.3333, 0.449], ["C", 0.8333, 0.6667, 0.449], ["C", 0.8333, 0.1667, 0.449], ["Si", 1.0, 0.5, 0.4047], ["Si", 0.1667, 0.8333, 0.4047], ["Si", 0.0, 0.0, 0.4047], ["Si", 0.1667, 0.3333, 0.4047], ["Si", 0.3333, 0.6667, 0.4047], ["Si", 0.3333, 0.1667, 0.4047], ["Si", 0.5, 0.5, 0.4047], ["Si", 0.6667, 0.8333, 0.4047], ["Si", 0.5, 1.0, 0.4047], ["Si", 0.6667, 0.3333, 0.4047], ["Si", 0.8333, 0.6667, 0.4047], ["Si", 0.8333, 0.1667, 0.4047], ["C", 0.1667, 0.6667, 0.39], ["C", 0.3333, 0.0, 0.39], ["C", 0.1667, 0.1667, 0.39], ["C", 0.3333, 0.5, 0.39], ["C", 0.5, 0.8333, 0.39], ["C", 0.5, 0.3333, 0.39], ["C", 0.6667, 0.6667, 0.39], ["C", 0.8333, 0.0, 0.39], ["C", 0.6667, 0.1667, 0.39], ["C", 0.8333, 0.5, 0.39], ["C", 0.0, 0.8333, 0.39], ["C", 0.0, 0.3333, 0.39], ["H", 0.1667, 0.6667, 0.365], ["H", 0.3333, 0.0, 0.365], ["H", 0.1667, 0.1667, 0.365], ["H", 0.3333, 0.5, 0.365], ["H", 0.5, 0.8333, 0.365], ["H", 0.5, 0.3333, 0.365], ["H", 0.6667, 0.6667, 0.365], ["H", 0.8333, 0.0, 0.365], ["H", 0.6667, 0.1667, 0.365], ["H", 0.8333, 0.5, 0.365], ["H", 0.0, 0.8333, 0.365], ["H", 0.0, 0.3333, 0.365], ["Si", 0.0018, 0.5036, 0.9997], ["Si", 0.1725, 0.8414, 0.0002], ["Si", 0.007, 0.0075, 0.0015], ["Si", 0.1678, 0.3366, 0.9999], ["Si", 0.3359, 0.6708, 0.9989], ["Si", 0.3393, 0.1724, 0.0014], ["Si", 0.5034, 0.5027, 0.9997], ["Si", 0.6716, 0.834, 0.9977], ["Si", 0.4989, 0.9991, 0.9988], ["Si", 0.6693, 0.339, 0.9994], ["Si", 0.8381, 0.6728, 0.0002], ["Si", 0.8349, 0.1726, 0.9995], ["C", 0.1687, 0.6707, 0.0137], ["C", 0.3378, 0.0043, 0.0156], ["C", 0.1717, 0.1733, 0.0155], ["C", 0.3354, 0.5034, 0.0136], ["C", 0.5043, 0.835, 0.0133], ["C", 0.505, 0.3379, 0.0149], ["C", 0.6692, 0.6695, 0.0146], ["C", 0.836, 0.0047, 0.0132], ["C", 0.6669, 0.1695, 0.013], ["C", 0.836, 0.5034, 0.0142], ["C", 0.0046, 0.8391, 0.015], ["C", 0.0012, 0.3367, 0.0148], ["Si", 0.167, 0.6673, 0.0584], ["Si", 0.3342, 0.0005, 0.059], ["Si", 0.1675, 0.1679, 0.0592], ["Si", 0.3338, 0.5008, 0.0583], ["Si", 0.5008, 0.8332, 0.058], ["Si", 0.5013, 0.3342, 0.0589], ["Si", 0.6668, 0.6673, 0.0585], ["Si", 0.8334, 0.0007, 0.0583], ["Si", 0.6664, 0.1671, 0.0582], ["Si", 0.8336, 0.5004, 0.0586], ["Si", 0.0009, 0.8343, 0.0589], ["Si", 0.0001, 0.3338, 0.0588], ["C", 0.1667, 0.5, 0.0734], ["C", 0.3333, 0.8333, 0.0734], ["C", 0.1667, 1.0, 0.0734], ["C", 0.3333, 0.3333, 0.0734], ["C", 0.5, 0.6667, 0.0734], ["C", 0.5, 0.1667, 0.0734], ["C", 0.6667, 0.5, 0.0734], ["C", 0.8333, 0.8333, 0.0734], ["C", 0.6667, 1.0, 0.0734], ["C", 0.8333, 0.3333, 0.0734], ["C", 0.0, 0.6667, 0.0734], ["C", 0.0, 0.1667, 0.0734], ["Si", 0.1667, 0.5, 0.1176], ["Si", 0.3333, 0.8333, 0.1176], ["Si", 0.1667, 1.0, 0.1176], ["Si", 0.3333, 0.3333, 0.1176], ["Si", 0.5, 0.6667, 0.1176], ["Si", 0.5, 0.1667, 0.1176], ["Si", 0.6667, 0.5, 0.1176], ["Si", 0.8333, 0.8333, 0.1176], ["Si", 0.6667, 1.0, 0.1176], ["Si", 0.8333, 0.3333, 0.1176], ["Si", 0.0, 0.6667, 0.1176], ["Si", 0.0, 0.1667, 0.1176], ["C", 0.1667, 0.6667, 0.1323], ["C", 0.3333, 0.0, 0.1323], ["C", 0.1667, 0.1667, 0.1323], ["C", 0.3333, 0.5, 0.1323], ["C", 0.5, 0.8333, 0.1323], ["C", 0.5, 0.3333, 0.1323], ["C", 0.6667, 0.6667, 0.1323], ["C", 0.8333, 0.0, 0.1323], ["C", 0.6667, 0.1667, 0.1323], ["C", 0.8333, 0.5, 0.1323], ["C", 0.0, 0.8333, 0.1323], ["C", 0.0, 0.3333, 0.1323], ["Si", 0.1667, 0.6667, 0.1764], ["Si", 0.3333, 0.0, 0.1764], ["Si", 0.1667, 0.1667, 0.1764], ["Si", 0.3333, 0.5, 0.1764], ["Si", 0.5, 0.8333, 0.1764], ["Si", 0.5, 0.3333, 0.1764], ["Si", 0.6667, 0.6667, 0.1764], ["Si", 0.8333, 0.0, 0.1764], ["Si", 0.6667, 0.1667, 0.1764], ["Si", 0.8333, 0.5, 0.1764], ["Si", 0.0, 0.8333, 0.1764], ["Si", 0.0, 0.3333, 0.1764], ["C", 1.0, 0.5, 0.191], ["C", 0.1667, 0.8333, 0.191], ["C", 0.0, 0.0, 0.191], ["C", 0.1667, 0.3333, 0.191], ["C", 0.3333, 0.6667, 0.191], ["C", 0.3333, 0.1667, 0.191], ["C", 0.5, 0.5, 0.191], ["C", 0.6667, 0.8333, 0.191], ["C", 0.5, 1.0, 0.191], ["C", 0.6667, 0.3333, 0.191], ["C", 0.8333, 0.6667, 0.191], ["C", 0.8333, 0.1667, 0.191], ["Si", 1.0, 0.5, 0.2352], ["Si", 0.1667, 0.8333, 0.2352], ["Si", 0.0, 0.0, 0.2352], ["Si", 0.1667, 0.3333, 0.2352], ["Si", 0.3333, 0.6667, 0.2352], ["Si", 0.3333, 0.1667, 0.2352], ["Si", 0.5, 0.5, 0.2352], ["Si", 0.6667, 0.8333, 0.2352], ["Si", 0.5, 1.0, 0.2352], ["Si", 0.6667, 0.3333, 0.2352], ["Si", 0.8333, 0.6667, 0.2352], ["Si", 0.8333, 0.1667, 0.2352], ["C", 0.1667, 0.6667, 0.2499], ["C", 0.3333, 0.0, 0.2499], ["C", 0.1667, 0.1667, 0.2499], ["C", 0.3333, 0.5, 0.2499], ["C", 0.5, 0.8333, 0.2499], ["C", 0.5, 0.3333, 0.2499], ["C", 0.6667, 0.6667, 0.2499], ["C", 0.8333, 0.0, 0.2499], ["C", 0.6667, 0.1667, 0.2499], ["C", 0.8333, 0.5, 0.2499], ["C", 0.0, 0.8333, 0.2499], ["C", 0.0, 0.3333, 0.2499], ["H", 0.1667, 0.6667, 0.2749], ["H", 0.3333, 0.0, 0.2749], ["H", 0.1667, 0.1667, 0.2749], ["H", 0.3333, 0.5, 0.2749], ["H", 0.5, 0.8333, 0.2749], ["H", 0.5, 0.3333, 0.2749], ["H", 0.6667, 0.6667, 0.2749], ["H", 0.8333, 0.0, 0.2749], ["H", 0.6667, 0.1667, 0.2749], ["H", 0.8333, 0.5, 0.2749], ["H", 0.0, 0.8333, 0.2749], ["H", 0.0, 0.3333, 0.2749], ["O", 0.9894, 0.3029, 0.735], ["O", 0.5211, 0.4646, 0.7992], ["Al", 0.9829, 0.3175, 0.6946], ["O", 0.6864, 0.185, 0.8553], ["Al", 0.7679, 0.7495, 0.9367], ["O", 0.1104, 0.99, 0.7275], ["O", 0.8009, 0.0971, 0.896], ["Al", 0.4477, 0.2985, 0.8245], ["O", 0.6704, 0.3305, 0.6789], ["O", 0.0053, 0.9561, 0.8555], ["Hf", 0.1853, 0.5041, 0.9316], ["O", 0.681, 0.8441, 0.676], ["O", 0.8971, 0.9012, 0.914], ["O", 0.3359, 0.8568, 0.7289], ["Al", 0.4026, 0.6518, 0.8709], ["O", 0.6418, 0.076, 0.7289], ["O", 0.0333, 0.7057, 0.7297], ["O", 0.2061, 0.255, 0.7381], ["O", 0.197, 0.6757, 0.907], ["Al", 0.6783, 0.6364, 0.7023], ["Al", 0.6398, 0.6347, 0.817], ["O", 0.5252, 0.6758, 0.8406], ["O", 0.3002, 0.3143, 0.8481], ["O", 0.6791, 0.3505, 0.9593], ["Al", 0.1497, 0.279, 0.8242], ["O", 0.6019, 0.4002, 0.8537], ["Al", 0.3046, 0.3147, 0.89], ["O", 0.9949, 0.491, 0.9607], ["O", 0.6102, 0.4821, 0.7298], ["Al", 0.1738, 0.695, 0.706], ["O", 0.2107, 0.9644, 0.9092], ["Hf", 0.3982, 0.718, 0.7479], ["O", 0.4074, 0.7674, 0.7917], ["O", 0.7632, 0.3633, 0.9015], ["Al", 0.9096, 0.0521, 0.8449], ["O", 0.4635, 0.1967, 0.731], ["Al", 0.8725, 0.2884, 0.8748], ["O", 0.2447, 0.6291, 0.8487], ["O", 0.3083, 0.6824, 0.6798], ["Al", 0.561, 0.1116, 0.8218], ["O", 0.8821, 0.0331, 0.7555], ["O", 0.8069, 0.6823, 0.8382], ["O", 0.6895, 0.8311, 0.9597], ["Al", 0.2831, 0.7712, 0.8205], ["O", 0.1416, 0.179, 0.9079], ["Al", 0.5407, 0.2186, 0.8781], ["O", 0.3122, 0.1687, 0.6786], ["O", 0.8296, 0.5833, 0.7842], ["Al", 0.1075, 0.6596, 0.8706], ["O", 0.339, 0.1735, 0.9633], ["Hf", 0.952, 0.1228, 0.9276], ["Hf", 0.0934, 0.0658, 0.7695], ["Al", 0.037, 0.8968, 0.8919], ["O", 0.7584, 0.3407, 0.7453], ["O", 0.8384, 0.1891, 0.9602], ["O", 0.5132, 0.9979, 0.6794], ["Al", 0.4583, 0.0362, 0.7183], ["O", 0.6007, 0.8221, 0.7304], ["O", 0.6781, 0.7826, 0.791], ["Al", 0.9894, 0.8226, 0.7051], ["O", 0.321, 0.4921, 0.8977], ["O", 0.3734, 0.5136, 0.7529], ["Al", 0.8403, 0.3484, 0.9392], ["O", 0.5073, 0.4932, 0.9619], ["O", 0.8353, 0.6772, 0.6777], ["O", 0.9986, 0.2488, 0.8517], ["O", 0.5253, 0.5372, 0.6783], ["O", 0.0308, 0.0269, 0.9629], ["Al", 0.5849, 0.862, 0.8152], ["O", 0.0367, 0.8647, 0.7887], ["Al", 0.1603, 0.1426, 0.7002], ["O", 0.9785, 0.7093, 0.8873], ["Hf", 0.7994, 0.1771, 0.7622], ["O", 0.5084, 0.0579, 0.8991], ["O", 0.9589, 0.4837, 0.8541], ["O", 0.192, 0.5747, 0.7342], ["O", 0.1352, 0.8109, 0.6787], ["O", 0.1294, 0.292, 0.6794], ["Al", 0.171, 0.4107, 0.7512], ["O", 0.6533, 0.0446, 0.7945], ["Al", 0.5726, 0.4162, 0.9355], ["O", 0.8693, 0.3414, 0.7968], ["Al", 0.6603, 0.9715, 0.6983], ["O", 0.0083, 0.9915, 0.6776], ["O", 0.1447, 0.4001, 0.7957], ["Al", 0.6181, 0.9922, 0.8765], ["O", 0.0128, 0.1056, 0.8092], ["Hf", 0.7787, 0.5415, 0.8754], ["O", 0.9867, 0.3462, 0.9123], ["O", 0.4258, 0.1398, 0.8442], ["Al", 0.7509, 0.8476, 0.7538], ["Al", 0.0038, 0.6927, 0.7701], ["O", 0.4849, 0.8136, 0.8945], ["O", 0.1868, 0.8682, 0.9622], ["Al", 0.0351, 0.4718, 0.8138], ["Al", 0.19, 0.0297, 0.9456], ["O", 0.576, 0.261, 0.797], ["O", 0.0075, 0.4836, 0.6792], ["O", 0.722, 0.9506, 0.846], ["O", 0.4563, 0.2997, 0.905], ["Hf", 0.4279, 0.3611, 0.7577], ["O", 0.8169, 0.7711, 0.7275], ["O", 0.3215, 0.6684, 0.9603], ["O", 0.8267, 0.1533, 0.6788], ["O", 0.4655, 0.9192, 0.8368], ["Al", 0.9956, 0.8198, 0.8294], ["Al", 0.747, 0.3998, 0.7835], ["O", 0.4839, 0.9814, 0.9611], ["O", 0.155, 0.339, 0.9614], ["O", 0.8443, 0.6811, 0.9627], ["O", 0.288, 0.2129, 0.7917], ["Hf", 0.3633, 0.8845, 0.9239], ["Al", 0.6379, 0.3386, 0.7177], ["O", 0.114, 0.6458, 0.7947], ["O", 0.1491, 0.8033, 0.8417], ["O", 0.6853, 0.5842, 0.9122]]}, "structure_after_r2scan": {"lattice_angstrom": [[9.228, 5.328, 0.0], [-9.228, 5.328, 0.0], [0.0, 0.0, 42.824]], "sites_fractional": [["Si", 0.999, 0.4968, 0.6403], ["Si", 0.1594, 0.827, 0.6402], ["Si", 0.9975, 0.9951, 0.6392], ["Si", 0.1614, 0.3247, 0.6404], ["Si", 0.327, 0.666, 0.6425], ["Si", 0.329, 0.166, 0.641], ["Si", 0.5017, 0.5037, 0.6414], ["Si", 0.6664, 0.8309, 0.6382], ["Si", 0.4969, 0.9956, 0.6402], ["Si", 0.6642, 0.3307, 0.6411], ["Si", 0.8317, 0.6649, 0.6389], ["Si", 0.8279, 0.1598, 0.6391], ["C", 0.1626, 0.6635, 0.6252], ["C", 0.33, 0.997, 0.6272], ["C", 0.1635, 0.163, 0.6247], ["C", 0.3291, 0.4972, 0.628], ["C", 0.4965, 0.8295, 0.6257], ["C", 0.4981, 0.3327, 0.6267], ["C", 0.6663, 0.6653, 0.6243], ["C", 0.8329, 0.9983, 0.6245], ["C", 0.6631, 0.1634, 0.6257], ["C", 0.832, 0.497, 0.6262], ["C", 0.9974, 0.8304, 0.6245], ["C", 0.9963, 0.3288, 0.6259], ["Si", 0.1659, 0.666, 0.5814], ["Si", 0.3328, 0.9994, 0.5819], ["Si", 0.1662, 0.1663, 0.581], ["Si", 0.3325, 0.4995, 0.5823], ["Si", 0.4988, 0.8322, 0.5815], ["Si", 0.4996, 0.3334, 0.582], ["Si", 0.6666, 0.6663, 0.5808], ["Si", 0.8336, 1.0, 0.5807], ["Si", 0.6659, 0.166, 0.5813], ["Si", 0.8332, 0.4995, 0.5815], ["Si", 0.9996, 0.8328, 0.5808], ["Si", 0.9994, 0.3325, 0.5813], ["C", 0.1667, 0.5, 0.5666], ["C", 0.3333, 0.8333, 0.5666], ["C", 0.1667, 1.0, 0.5666], ["C", 0.3333, 0.3333, 0.5666], ["C", 0.5, 0.6667, 0.5666], ["C", 0.5, 0.1667, 0.5666], ["C", 0.6667, 0.5, 0.5666], ["C", 0.8333, 0.8333, 0.5666], ["C", 0.6667, 1.0, 0.5666], ["C", 0.8333, 0.3333, 0.5666], ["C", 0.0, 0.6667, 0.5666], ["C", 0.0, 0.1667, 0.5666], ["Si", 0.1667, 0.5, 0.5223], ["Si", 0.3333, 0.8333, 0.5223], ["Si", 0.1667, 1.0, 0.5223], ["Si", 0.3333, 0.3333, 0.5223], ["Si", 0.5, 0.6667, 0.5223], ["Si", 0.5, 0.1667, 0.5223], ["Si", 0.6667, 0.5, 0.5223], ["Si", 0.8333, 0.8333, 0.5223], ["Si", 0.6667, 1.0, 0.5223], ["Si", 0.8333, 0.3333, 0.5223], ["Si", 0.0, 0.6667, 0.5223], ["Si", 0.0, 0.1667, 0.5223], ["C", 0.1667, 0.6667, 0.5076], ["C", 0.3333, 0.0, 0.5076], ["C", 0.1667, 0.1667, 0.5076], ["C", 0.3333, 0.5, 0.5076], ["C", 0.5, 0.8333, 0.5076], ["C", 0.5, 0.3333, 0.5076], ["C", 0.6667, 0.6667, 0.5076], ["C", 0.8333, 0.0, 0.5076], ["C", 0.6667, 0.1667, 0.5076], ["C", 0.8333, 0.5, 0.5076], ["C", 0.0, 0.8333, 0.5076], ["C", 0.0, 0.3333, 0.5076], ["Si", 0.1667, 0.6667, 0.4635], ["Si", 0.3333, 0.0, 0.4635], ["Si", 0.1667, 0.1667, 0.4635], ["Si", 0.3333, 0.5, 0.4635], ["Si", 0.5, 0.8333, 0.4635], ["Si", 0.5, 0.3333, 0.4635], ["Si", 0.6667, 0.6667, 0.4635], ["Si", 0.8333, 0.0, 0.4635], ["Si", 0.6667, 0.1667, 0.4635], ["Si", 0.8333, 0.5, 0.4635], ["Si", 0.0, 0.8333, 0.4635], ["Si", 0.0, 0.3333, 0.4635], ["C", 1.0, 0.5, 0.449], ["C", 0.1667, 0.8333, 0.449], ["C", 0.0, 0.0, 0.449], ["C", 0.1667, 0.3333, 0.449], ["C", 0.3333, 0.6667, 0.449], ["C", 0.3333, 0.1667, 0.449], ["C", 0.5, 0.5, 0.449], ["C", 0.6667, 0.8333, 0.449], ["C", 0.5, 1.0, 0.449], ["C", 0.6667, 0.3333, 0.449], ["C", 0.8333, 0.6667, 0.449], ["C", 0.8333, 0.1667, 0.449], ["Si", 1.0, 0.5, 0.4047], ["Si", 0.1667, 0.8333, 0.4047], ["Si", 0.0, 0.0, 0.4047], ["Si", 0.1667, 0.3333, 0.4047], ["Si", 0.3333, 0.6667, 0.4047], ["Si", 0.3333, 0.1667, 0.4047], ["Si", 0.5, 0.5, 0.4047], ["Si", 0.6667, 0.8333, 0.4047], ["Si", 0.5, 1.0, 0.4047], ["Si", 0.6667, 0.3333, 0.4047], ["Si", 0.8333, 0.6667, 0.4047], ["Si", 0.8333, 0.1667, 0.4047], ["C", 0.1667, 0.6667, 0.39], ["C", 0.3333, 0.0, 0.39], ["C", 0.1667, 0.1667, 0.39], ["C", 0.3333, 0.5, 0.39], ["C", 0.5, 0.8333, 0.39], ["C", 0.5, 0.3333, 0.39], ["C", 0.6667, 0.6667, 0.39], ["C", 0.8333, 0.0, 0.39], ["C", 0.6667, 0.1667, 0.39], ["C", 0.8333, 0.5, 0.39], ["C", 0.0, 0.8333, 0.39], ["C", 0.0, 0.3333, 0.39], ["H", 0.1667, 0.6667, 0.365], ["H", 0.3333, 0.0, 0.365], ["H", 0.1667, 0.1667, 0.365], ["H", 0.3333, 0.5, 0.365], ["H", 0.5, 0.8333, 0.365], ["H", 0.5, 0.3333, 0.365], ["H", 0.6667, 0.6667, 0.365], ["H", 0.8333, 0.0, 0.365], ["H", 0.6667, 0.1667, 0.365], ["H", 0.8333, 0.5, 0.365], ["H", 0.0, 0.8333, 0.365], ["H", 0.0, 0.3333, 0.365], ["Si", 0.0006, 0.5014, 0.9997], ["Si", 0.1716, 0.8416, 0.9994], ["Si", 0.0055, 0.0051, 0.0015], ["Si", 0.1673, 0.3348, 0.0003], ["Si", 0.3345, 0.6692, 0.9988], ["Si", 0.3377, 0.1702, 0.001], ["Si", 0.5023, 0.5009, 0.9998], ["Si", 0.6709, 0.8322, 0.9979], ["Si", 0.4979, 0.9973, 0.9987], ["Si", 0.668, 0.3366, 0.9997], ["Si", 0.8371, 0.6705, 0.0002], ["Si", 0.8341, 0.1698, 0.0001], ["C", 0.1675, 0.67, 0.0132], ["C", 0.3371, 0.0032, 0.0154], ["C", 0.1706, 0.171, 0.0155], ["C", 0.335, 0.5025, 0.0137], ["C", 0.5035, 0.8334, 0.0132], ["C", 0.5034, 0.3358, 0.0148], ["C", 0.6684, 0.6676, 0.0146], ["C", 0.835, 0.0026, 0.0134], ["C", 0.6661, 0.1676, 0.0131], ["C", 0.8351, 0.5016, 0.0142], ["C", 0.0034, 0.8372, 0.0148], ["C", 0.0006, 0.3351, 0.0149], ["Si", 0.1666, 0.6673, 0.0582], ["Si", 0.334, 0.0004, 0.0588], ["Si", 0.1674, 0.1675, 0.0591], ["Si", 0.3338, 0.5007, 0.0583], ["Si", 0.5006, 0.8328, 0.058], ["Si", 0.5009, 0.3336, 0.0588], ["Si", 0.6666, 0.6668, 0.0585], ["Si", 0.8333, 0.0002, 0.0584], ["Si", 0.666, 0.1667, 0.0582], ["Si", 0.8335, 0.5001, 0.0586], ["Si", 0.0008, 0.834, 0.0588], ["Si", 1.0, 0.3335, 0.0588], ["C", 0.1667, 0.5, 0.0734], ["C", 0.3333, 0.8333, 0.0734], ["C", 0.1667, 1.0, 0.0734], ["C", 0.3333, 0.3333, 0.0734], ["C", 0.5, 0.6667, 0.0734], ["C", 0.5, 0.1667, 0.0734], ["C", 0.6667, 0.5, 0.0734], ["C", 0.8333, 0.8333, 0.0734], ["C", 0.6667, 1.0, 0.0734], ["C", 0.8333, 0.3333, 0.0734], ["C", 0.0, 0.6667, 0.0734], ["C", 0.0, 0.1667, 0.0734], ["Si", 0.1667, 0.5, 0.1176], ["Si", 0.3333, 0.8333, 0.1176], ["Si", 0.1667, 1.0, 0.1176], ["Si", 0.3333, 0.3333, 0.1176], ["Si", 0.5, 0.6667, 0.1176], ["Si", 0.5, 0.1667, 0.1176], ["Si", 0.6667, 0.5, 0.1176], ["Si", 0.8333, 0.8333, 0.1176], ["Si", 0.6667, 1.0, 0.1176], ["Si", 0.8333, 0.3333, 0.1176], ["Si", 0.0, 0.6667, 0.1176], ["Si", 0.0, 0.1667, 0.1176], ["C", 0.1667, 0.6667, 0.1323], ["C", 0.3333, 0.0, 0.1323], ["C", 0.1667, 0.1667, 0.1323], ["C", 0.3333, 0.5, 0.1323], ["C", 0.5, 0.8333, 0.1323], ["C", 0.5, 0.3333, 0.1323], ["C", 0.6667, 0.6667, 0.1323], ["C", 0.8333, 0.0, 0.1323], ["C", 0.6667, 0.1667, 0.1323], ["C", 0.8333, 0.5, 0.1323], ["C", 0.0, 0.8333, 0.1323], ["C", 0.0, 0.3333, 0.1323], ["Si", 0.1667, 0.6667, 0.1764], ["Si", 0.3333, 0.0, 0.1764], ["Si", 0.1667, 0.1667, 0.1764], ["Si", 0.3333, 0.5, 0.1764], ["Si", 0.5, 0.8333, 0.1764], ["Si", 0.5, 0.3333, 0.1764], ["Si", 0.6667, 0.6667, 0.1764], ["Si", 0.8333, 0.0, 0.1764], ["Si", 0.6667, 0.1667, 0.1764], ["Si", 0.8333, 0.5, 0.1764], ["Si", 0.0, 0.8333, 0.1764], ["Si", 0.0, 0.3333, 0.1764], ["C", 1.0, 0.5, 0.191], ["C", 0.1667, 0.8333, 0.191], ["C", 0.0, 0.0, 0.191], ["C", 0.1667, 0.3333, 0.191], ["C", 0.3333, 0.6667, 0.191], ["C", 0.3333, 0.1667, 0.191], ["C", 0.5, 0.5, 0.191], ["C", 0.6667, 0.8333, 0.191], ["C", 0.5, 1.0, 0.191], ["C", 0.6667, 0.3333, 0.191], ["C", 0.8333, 0.6667, 0.191], ["C", 0.8333, 0.1667, 0.191], ["Si", 1.0, 0.5, 0.2352], ["Si", 0.1667, 0.8333, 0.2352], ["Si", 0.0, 0.0, 0.2352], ["Si", 0.1667, 0.3333, 0.2352], ["Si", 0.3333, 0.6667, 0.2352], ["Si", 0.3333, 0.1667, 0.2352], ["Si", 0.5, 0.5, 0.2352], ["Si", 0.6667, 0.8333, 0.2352], ["Si", 0.5, 1.0, 0.2352], ["Si", 0.6667, 0.3333, 0.2352], ["Si", 0.8333, 0.6667, 0.2352], ["Si", 0.8333, 0.1667, 0.2352], ["C", 0.1667, 0.6667, 0.2499], ["C", 0.3333, 0.0, 0.2499], ["C", 0.1667, 0.1667, 0.2499], ["C", 0.3333, 0.5, 0.2499], ["C", 0.5, 0.8333, 0.2499], ["C", 0.5, 0.3333, 0.2499], ["C", 0.6667, 0.6667, 0.2499], ["C", 0.8333, 0.0, 0.2499], ["C", 0.6667, 0.1667, 0.2499], ["C", 0.8333, 0.5, 0.2499], ["C", 0.0, 0.8333, 0.2499], ["C", 0.0, 0.3333, 0.2499], ["H", 0.1667, 0.6667, 0.2749], ["H", 0.3333, 0.0, 0.2749], ["H", 0.1667, 0.1667, 0.2749], ["H", 0.3333, 0.5, 0.2749], ["H", 0.5, 0.8333, 0.2749], ["H", 0.5, 0.3333, 0.2749], ["H", 0.6667, 0.6667, 0.2749], ["H", 0.8333, 0.0, 0.2749], ["H", 0.6667, 0.1667, 0.2749], ["H", 0.8333, 0.5, 0.2749], ["H", 0.0, 0.8333, 0.2749], ["H", 0.0, 0.3333, 0.2749], ["O", 0.9861, 0.2943, 0.7352], ["O", 0.5171, 0.4526, 0.7992], ["Al", 0.983, 0.3157, 0.6948], ["O", 0.681, 0.1735, 0.8559], ["Al", 0.7612, 0.7396, 0.937], ["O", 0.109, 0.9822, 0.7274], ["O", 0.7888, 0.0844, 0.8976], ["Al", 0.4427, 0.2841, 0.8237], ["O", 0.6707, 0.3294, 0.6788], ["O", 0.9972, 0.9378, 0.8553], ["Hf", 0.1818, 0.4973, 0.9321], ["O", 0.6797, 0.8433, 0.6759], ["O", 0.8912, 0.8891, 0.9137], ["O", 0.3318, 0.8476, 0.729], ["Al", 0.3986, 0.6413, 0.8713], ["O", 0.6379, 0.0685, 0.729], ["O", 0.03, 0.6967, 0.7292], ["O", 0.2019, 0.2464, 0.7383], ["O", 0.1908, 0.6659, 0.9069], ["Al", 0.6783, 0.6257, 0.7027], ["Al", 0.6333, 0.6224, 0.8172], ["O", 0.52, 0.6638, 0.8407], ["O", 0.2922, 0.2984, 0.8483], ["O", 0.6761, 0.345, 0.9595], ["Al", 0.1402, 0.268, 0.8257], ["O", 0.5948, 0.3858, 0.854], ["Al", 0.299, 0.304, 0.8903], ["O", 0.992, 0.4846, 0.9606], ["O", 0.6081, 0.4726, 0.73], ["Al", 0.1679, 0.683, 0.705], ["O", 0.2043, 0.9541, 0.9083], ["Hf", 0.3943, 0.7093, 0.7475], ["O", 0.4045, 0.7583, 0.7915], ["O", 0.7644, 0.3546, 0.9018], ["Al", 0.9044, 0.0348, 0.8447], ["O", 0.4607, 0.1875, 0.7309], ["Al", 0.8657, 0.2749, 0.8755], ["O", 0.2427, 0.6193, 0.849], ["O", 0.3079, 0.6786, 0.6797], ["Al", 0.5592, 0.1008, 0.8219], ["O", 0.8795, 0.0237, 0.7561], ["O", 0.7992, 0.6667, 0.8382], ["O", 0.6904, 0.8289, 0.9598], ["Al", 0.2803, 0.7599, 0.8206], ["O", 0.1434, 0.1655, 0.9109], ["Al", 0.531, 0.2043, 0.8778], ["O", 0.3105, 0.1664, 0.6786], ["O", 0.8304, 0.5728, 0.7844], ["Al", 0.1026, 0.6461, 0.8704], ["O", 0.3379, 0.174, 0.9628], ["Hf", 0.9424, 0.1109, 0.928], ["Hf", 0.093, 0.0553, 0.7698], ["Al", 0.0292, 0.8802, 0.892], ["O", 0.7548, 0.3313, 0.7454], ["O", 0.836, 0.1827, 0.9607], ["O", 0.5112, 0.9941, 0.6793], ["Al", 0.4534, 0.0264, 0.7182], ["O", 0.5977, 0.816, 0.7309], ["O", 0.6751, 0.7715, 0.7912], ["Al", 0.988, 0.8162, 0.7049], ["O", 0.3153, 0.4804, 0.8977], ["O", 0.3695, 0.505, 0.7535], ["Al", 0.8374, 0.3403, 0.9396], ["O", 0.5059, 0.4908, 0.9619], ["O", 0.8347, 0.6734, 0.6776], ["O", 0.991, 0.2286, 0.8536], ["O", 0.5258, 0.5336, 0.6785], ["O", 0.0266, 0.0236, 0.9629], ["Al", 0.5814, 0.8507, 0.8155], ["O", 0.0332, 0.853, 0.7886], ["Al", 0.1578, 0.1364, 0.7003], ["O", 0.9716, 0.6939, 0.8869], ["Hf", 0.7959, 0.1664, 0.7622], ["O", 0.4987, 0.0449, 0.899], ["O", 0.9574, 0.4691, 0.8537], ["O", 0.1881, 0.5639, 0.7335], ["O", 0.1332, 0.8058, 0.6785], ["O", 0.1282, 0.2895, 0.6795], ["Al", 0.1674, 0.4016, 0.7515], ["O", 0.6509, 0.0336, 0.7947], ["Al", 0.5632, 0.4039, 0.9364], ["O", 0.8658, 0.3294, 0.7967], ["Al", 0.6585, 0.968, 0.6981], ["O", 0.0068, 0.9882, 0.6777], ["O", 0.1392, 0.3879, 0.7964], ["Al", 0.6095, 0.9788, 0.877], ["O", 0.0121, 0.0952, 0.8096], ["Hf", 0.7701, 0.5276, 0.8762], ["O", 0.9846, 0.3335, 0.9127], ["O", 0.4202, 0.126, 0.8436], ["Al", 0.7472, 0.8386, 0.754], ["Al", 0.0025, 0.6827, 0.7695], ["O", 0.4796, 0.8013, 0.895], ["O", 0.187, 0.8718, 0.9615], ["Al", 0.0302, 0.4629, 0.8132], ["Al", 0.1884, 0.0395, 0.9428], ["O", 0.5753, 0.2503, 0.7975], ["O", 0.0105, 0.4841, 0.6794], ["O", 0.7175, 0.9388, 0.8465], ["O", 0.4511, 0.2894, 0.9051], ["Hf", 0.424, 0.3523, 0.7573], ["O", 0.8143, 0.7627, 0.7278], ["O", 0.3185, 0.6655, 0.9601], ["O", 0.826, 0.153, 0.6789], ["O", 0.4631, 0.9079, 0.8371], ["Al", 0.9884, 0.8019, 0.8291], ["Al", 0.7441, 0.3893, 0.7836], ["O", 0.4825, 0.9791, 0.9611], ["O", 0.1573, 0.3382, 0.9619], ["O", 0.8419, 0.6758, 0.9627], ["O", 0.2905, 0.1976, 0.7907], ["Hf", 0.3538, 0.8754, 0.9251], ["Al", 0.635, 0.3285, 0.7176], ["O", 0.1127, 0.6354, 0.794], ["O", 0.1431, 0.7885, 0.8413], ["O", 0.6788, 0.5729, 0.9126]]}, "definitions": "The barrier for holes is the channel's valence edge less the insulator's, and that for electrons is the insulator's conduction edge less the channel's. By our own rule, the glass's valence edge passes over one filled level for every 20 anions, which in oxides usually puts it 0.2 to 0.7 eV under the highest, and with nitrogen can put it further. Its conduction edge passes over up to as many empty levels that are spread over fewer than ten atoms.", "run_times": ["r²SCAN and HSE06 on the channel's crystal (8 atoms): 8 s on 16 vCPUs (Intel Xeon).", "melt, quench and vibrations of the glass with PET-MAD, 6 runs (117 atoms): 940 to 1,363 s each on 4 vCPUs (Intel Xeon).", "r²SCAN relaxation of the glass in the DFT code, 6 runs (117 atoms): 84 to 136 s each on 16 vCPUs (AMD EPYC).", "levels of the glass in the DFT code, once with HSE06 and twice with dielectric-dependent PBE0, 6 runs (117 atoms): 218 to 411 s each on 16 vCPUs (AMD EPYC).", "melt and quench of the insulator on the channel with PET-MAD, 10 runs (284 atoms): 934 to 4,664 s each on 16 vCPUs (AMD EPYC, Intel Xeon).", "r²SCAN relaxation of the stack in the DFT code, 10 runs (380 atoms): 167 to 525 s each on 16 vCPUs (AMD EPYC)."]}